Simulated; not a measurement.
{"formula": "MgMnGe2O6", "space_group": "P2_1/c", "property": "magnetic ground state among collinear orders", "method": {"name": "r²SCAN+U (U = 1.7 eV on Mn)", "program": "dft", "known_error": "On oxides and halides with a U in our tests, it told rightly whether a magnet has a net moment or is an antiferromagnet in 158 of 184, missed measured ordered moments by 0.3 μB on average, and gave an order to 10 of 11 that really have none. Its competing phases and elements may have used any of our builds. Put on one zero, their energies agreed within 0.13 meV per atom in nine of ten, but about one magnetic run in fifty ended in another state."}, "notes": ["The moments are spins alone, and a site's is that within a sphere whose radius is about 0.4 of its atom's shortest bond.", "In our tests on oxides of divalent Mn or Ni, the gap in r²SCAN with a U was mostly too narrow, by up to 1.8 eV."], "caution": "Some of these results are doubtful; see the notes after them.", "values": {"magnetic_order": "antiferromagnetic", "kind_of_order_is_decided_in_this_method": true, "net_moment_μB_per_formula_unit": 0.0, "site_moments_μB": {"Mn": [4.18, -4.18]}, "list_of_orders": [{"order": "spins opposed in all of the Mn–Mn pairs at 3.24 Å, none at 5.66 Å and all at 5.72 Å", "energy_meV_per_magnetic_atom": -6.4}, {"order": "the ground state's order (spins opposed in all of the Mn–Mn pairs at 3.24 Å, all at 5.66 Å and all at 5.72 Å)", "energy_meV_per_magnetic_atom": -6.4}, {"order": "spins opposed in all of the Mn–Mn pairs at 3.24 Å, none at 5.66 Å and none at 5.72 Å", "energy_meV_per_magnetic_atom": -5.6}, {"order": "spins opposed in all of the Mn–Mn pairs at 3.24 Å, all at 5.66 Å and none at 5.72 Å", "energy_meV_per_magnetic_atom": -5.6}, {"order": "parallel spins", "energy_meV_per_magnetic_atom": 0}]}, "structure": {"cell": {"a": 9.848, "b": 9.178, "c": 5.415, "beta": 104.5}, "sites": [["Mg", "4e", 0.2419, 0.0114, 0.4484], ["Mn", "4e", 0.246, 0.6535, 0.4568], ["Ge", "4e", 0.0588, 0.1629, 0.8296], ["Ge", "4e", 0.4564, 0.1578, 0.2645], ["O", "4e", 0.1107, 0.1783, 0.1749], ["O", "4e", 0.124, 0.6571, 0.7473], ["O", "4e", 0.1417, 0.0205, 0.7255], ["O", "4e", 0.3618, 0.6562, 0.1683], ["O", "4e", 0.371, 0.5063, 0.7086], ["O", "4e", 0.3865, 0.2093, 0.5281]], "relaxed_in": "r²SCAN+U (U = 1.7 eV on Mn)", "starting_structure": "a calculated one from the Materials Project"}, "ground_state": {"method": "r²SCAN+U", "program": "dft", "energy_above_hull_meV_per_atom": 21}, "notes_on_the_results": {"notes": ["By their coarse meshes of k-points, the list's energies can be several meV off.", "The crystal lies 21 meV per atom above another structure of this formula, one built by analogy with a form of CaMgGe₂O₆, in space group C2/c.", "Spins are opposed in all of the Mn–Mn pairs at 3.24 Å. The spins form alternating (1 0 −1) layers, 2.6 Å apart.", "This is the lowest state found from 13 collinear starts. The list's distances and energies, per Mn, are from rougher runs with fewer k-points, on the structure relaxed from parallel spins. With the full k-points, and relaxed only where that promised a gain, this state lies 6.4 meV per Mn below parallel spins. Relaxing this order promised next to no gain, so its structure is the one to which the parallel start relaxed. The list leaves out further states, from −4.5 up."]}}